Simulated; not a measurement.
{"formula": "LaGaO3", "space_group": "Pnma", "property": "a calculation that gave no result", "of": {"calculation": "a search for hops in a learned potential", "settings": {"ion": "O", "by": "interstitial"}}, "method": {"name": "a search for hops in a learned potential, for the crystal as relaxed in r²SCAN", "program": "UPET 0.3.1, and the DFT code"}, "notes": ["The remaining notes are on the crystal's structure and ground state.", "The gap in r²SCAN is typically 20 to 30% too narrow, by our tests."], "structure": {"cell": {"a": 5.501, "b": 7.782, "c": 5.523}, "sites": [["La", "4c", 0.0203, 0.25, 0.4947], ["Ga", "4a", 0, 0, 0], ["O", "4c", -0.0086, 0.25, 0.9307], ["O", "8d", 0.2262, 0.5371, 0.7267]], "relaxed_in": "r²SCAN", "starting_structure": "a measured one from the Crystallography Open Database"}, "ground_state": {"method": "r²SCAN", "program": "dft", "energy_above_hull_meV_per_atom": 0, "magnetic_order": "none"}, "notes_on_the_results": {"notes": ["No barrier is given for interstitial O, since the search in the learned potential failed to reach the saddle of a hop that may decide the barrier, and a second search, in PET-OMat, gave no sound path either. So DFT had no sound path to calculate. The search ran in the learned potential PET-MAD, in a supercell of 80 atoms that repeats every 11.0 Å, with the crystal's lattice held. The interstitial and its saddles were then relaxed again in a cell of 320 atoms (15.6 Å), whose energies are given. The potential has no notion of charge. The interstitial can rest in several forms. Form A is at (0.23, 0.02, 0.36), with 1 Ga at 1.88 Å and 1 O at 1.44 Å. Form B, which is 0.11 eV higher, is at (0.10, 0.69, 0.13), with 1 Ga at 1.92 Å and 1 O at 1.44 Å. Form C, which is 0.17 eV higher, is at (0.30, 0.01, 0.08), with 1 Ga at 1.89 Å and 1 O at 1.42 Å. Form D, which is 0.19 eV higher, is at (0.20, 0.05, 0.78), with 1 Ga at 1.88 Å and 1 O at 1.44 Å. Energies are counted from the interstitial's lowest form. The interstitial's lowest hops are one from form C to form D, of 0.85 Å, with its saddle at 0.30 eV; one from form B to form B, of 0.74 Å, at 0.69 eV; one from form C to form D, in which 2 atoms move together, by 3.07 and 0.85 Å, at 0.82 eV; one from form A to form B, in which 2 atoms move together, by 2.10 and 0.79 Å, at 0.93 eV; one from form B to form D, of 2.11 Å, at 1.01 eV. Of 40 candidate hops, 10 were followed to a saddle. The search dropped 5 of the 40 beforehand, for lying over about 5 eV halfway or for sliding to another resting place. As the potential relaxes them, without DFT, the hops that it followed to a saddle cross the crystal along c at 0.82 eV, which is at best an upper limit. That figure doesn't count as a value. Halfway along, and roughly relaxed by the potential in the smaller cell, 2 hops whose saddles weren't reached lie at 0.02 eV (though its saddle is probably over 0.16) and 0.32 eV. The search broke down there, so that is no result. One of their bands had its highest image at 41.51 eV when given up, which is no result either. The search was then repeated with PET-OMat as the potential. As the potential relaxes them, without DFT, the hops that it followed to a saddle cross the crystal in the bc plane at 0.63 eV. That figure doesn't count as a value. Every barrier, place, length and energy here, but the perfect crystal's, comes from structures that the learned potential relaxed and DFT didn't. Fixed settings of the search for hops, unless a run says otherwise: BFGS relaxes the defect's forms to 0.015 eV/Å or for 150 steps, whichever comes first. Each hop is first relaxed halfway along, in up to 5 of the roomiest ways past the atoms in between. Only hops that may bear on a barrier, and a few more, get a band, by one of those ways. Another way gets one only if its middle lies below that band's top, so a lower way can be missed. A band starts with 5 to 9 images between its ends, and has springs of 1 eV/Å² and the improved tangent. FIRE moves it to 0.3 eV/Å or for 25 steps, and then, with its top image climbing and looser limits for the others, to 0.04 eV/Å or for 80 steps. A band that passes a resting place is split there. A top image that hasn't settled is then moved on its own, by BFGS. A hop is given up if its ends relax to other places, if over 0.12 eV/Å is left on its top image, or if an atom jumps over 2.2 Å between images. In a larger cell BFGS relaxes each form and saddle to 0.01 eV/Å or for 110 steps, with a saddle kept from moving along its unstable mode, or along its band if none is found. It counts as lost there if its fastest atom's distance to one of its 4 nearest neighbours changes by over 0.3 Å. Any band still running 120 minutes into the search is stopped, and so is any relaxation at 180 minutes. Fixed settings of the denser bands in PET-MAD: up to 12 hops that still have no saddle, and may decide the easiest path or the barrier that was asked for, get such bands from two starts, and keep the lower. Those have 7 to 35 images between their ends, whatever number the run has set, and springs of 5 eV/Å². FIRE moves them whole for up to 250 steps, and only then do their top images climb, by BFGS. They are given up 220 minutes into the search, and in this potential the search's other two limits on time are 180 minutes longer than usual. Within one search, any second potential only recalculates the energies, with no atom moved, and its figures aren't given here."]}, "run_times": {"this_calculation": ["The learned potential PET-MAD, relaxations and nudged elastic bands for an interstitial's hops, then single points of the smaller cell in PET-OMat (81 atoms, at least 10 paths, minima and saddles relaxed again with 321 atoms): 5.1 h on 16 vCPUs (AMD EPYC).", "The learned potential PET-OMat, relaxations and nudged elastic bands for an interstitial's hops, then single points of the smaller cell in PET-MAD (81 atoms, at least 29 paths, minima and saddles relaxed again with 321 atoms): 3.3 h on 16 vCPUs (Intel Xeon).", "Together these used 134 vCPU-hours."]}}